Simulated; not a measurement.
{"formula": "Y2ScAlO6", "space_group": "P2_1/c", "property": "relaxed structure and formation energy", "method": {"name": "r²SCAN", "program": "dft", "known_error": "On oxides and halides in our tests, it missed measured formation enthalpies by 0.07 eV per atom and volumes by 1% on average. Its competing phases and elements may have used any of our builds. Put on one zero, their energies agreed within 0.13 meV per atom in nine of ten, but about one magnetic run in fifty ended in another state."}, "notes": ["A learned potential took the relaxation's first steps, and DFT finished it. No distortion of lower symmetry was looked for, except any that an order of spins or orbitals brings, so the crystal may be unstable against one.", "The hull is built from a list of measured and predicted phases of these elements, in the same method. Most of those were relaxed by a learned potential and then loosely by DFT, which in a few left the potential's cell as it was.", "In our tests the cohesive energies of 22 transition metals missed by 0.4 eV per atom on average, and a compound carries its elements' errors in proportion.", "A label such as O1 counts that element's sites, in the structure's order.", "The formation energy is relative to hcp Y (ferromagnetic in r²SCAN, unlike the real metal; the moments lower that metal by about 40 meV per Y atom), hcp Sc (ferromagnetic in r²SCAN, unlike the real metal; the moments lower that metal by about 40 meV per Sc atom), fcc Al and O₂ molecules.", "Our list of phases has no other structure of this formula, so none was compared.", "The gap in r²SCAN is typically 20 to 30% too narrow, by our tests."], "structure": {"cell": {"a": 5.293, "b": 5.548, "c": 9.266, "beta": 124.55}, "sites": [["Y", "4e", 0.2666, 0.062, 0.7498], ["Sc", "2a", 0, 0, 0], ["Al", "2d", 0.5, 0, 0.5], ["O", "4e", 0.1537, 0.039, 0.2617], ["O", "4e", 0.2624, 0.6884, 0.0544], ["O", "4e", 0.3736, 0.2083, 0.0584]], "relaxed_in": "r²SCAN", "before_relaxation": {"source": "a calculated one from the Alexandria database", "space_group": "P2_1/c", "cell": {"a": 5.342, "b": 5.598, "c": 9.352, "beta": 124.5}, "sites": [["Y", "4e", 0.2671, 0.0618, 0.7499], ["Sc", "2a", 0, 0, 0], ["Al", "2d", 0.5, 0, 0.5], ["O", "4e", 0.1524, 0.0399, 0.2615], ["O", "4e", 0.2636, 0.6887, 0.055], ["O", "4e", 0.3735, 0.2084, 0.059]]}}, "values": {"formation_energy_eV_per_atom": -3.731, "energy_above_hull_meV_per_atom": 31, "cohesive_energy_eV_per_atom": 7.02, "band_gap_eV": 5.09, "gap_is_direct": false, "least_direct_gap_eV": 5.25, "density_g_per_cm3": 5.12, "volume_Å3_per_atom": 11.21, "magnetic_order": "none", "dimensions_of_bonding": 3, "is_polar": false, "nearest_neighbours_Å": {"Al–O": 1.91, "Sc–O": 2.08, "Y–O": 2.24}, "neighbours": {"Y": "8 O at 2.24 to 2.71 Å [1 more O at 3.18 Å]", "Sc": "6 O (2 at 2.08 and 4 at 2.09 Å) [ScO₆ octahedron]", "Al": "6 O (2 at 1.91, 2 at 1.92 and 2 at 1.94 Å) [AlO₆ octahedron]", "O1": "1 Al at 1.92 Å, 1 Sc at 2.09 Å and 2 Y at 2.24 and 2.31 Å", "O2": "1 Al at 1.91 Å, 1 Sc at 2.09 Å and 3 Y (1 at 2.27, 1 at 2.51 and 1 at 2.71 Å)", "O3": "1 Al at 1.94 Å, 1 Sc at 2.08 Å and 3 Y (1 at 2.28, 1 at 2.50 and 1 at 2.71 Å)"}, "shortest_distances_of_other_pairs_Å": {"Y–Sc": 3.09, "Y–Al": 3.09, "Y–Y": 3.71, "Sc–Al": 3.82}, "lowest_mixture_of_other_formulas": [{"formula": "Y3Sc2Al3O12", "space_group": "Ia-3d", "share_of_atoms": 0.667, "formation_energy_eV_per_atom": -3.707, "structure_is_from": "the Materials Project"}, {"formula": "Y3ScO6", "space_group": "R-3", "share_of_atoms": 0.333, "formation_energy_eV_per_atom": -3.873, "structure_is_by_analogy": true}], "energy_above_that_mixture_meV_per_atom": 31}, "notes_on_the_results": {"notes": ["Through its 8 O, Y shares faces with 1 Sc and 1 Al, edges with 4 Y, 2 Sc and 2 Al, and corners with 6 Y, 1 Sc and 1 Al. Through its 6 O, Sc shares faces with 2 Y, edges with 4 Y, and corners with 2 Y and 6 Al. Through its 6 O, Al shares faces with 2 Y, edges with 4 Y, and corners with 2 Y and 6 Sc.", "No moments survive from a start with parallel spins.", "The band gap is indirect, from Γ to the zone-boundary point k = (0.5, 0, 0). The least direct gap lies at the zone-boundary point k = (0.5, 0, 0). Here k is in the reciprocal axes of the conventional cell."]}, "run_times": {"relaxation_and_ground_state": ["The learned potential PET-MAD, first guess at the structure, which DFT may not use (20 atoms): 14 s on 4 vCPUs (AMD EPYC).", "r²SCAN single point (20 atoms, 48 k-points, spin-polarised): 18 s on 4 vCPUs (AMD EPYC).", "r²SCAN single point (20 atoms, 200 k-points): 9 s on 16 vCPUs (AMD EPYC).", "r²SCAN relaxation (20 atoms, 48 k-points, 5 steps): 8 s on 16 vCPUs (AMD EPYC).", "r²SCAN single point with band energies, 2 runs (20 atoms, 48 k-points): 10 s (bands at 35 k-points) and 11 s (bands at 96 k-points) on 16 vCPUs (AMD EPYC).", "r²SCAN single point with band energies (20 atoms, 48 k-points, bands at 10 k-points): 13 s on 4 vCPUs (AMD EPYC).", "Together these used 13 vCPU-minutes."]}}